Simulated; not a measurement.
{"reaction": "BMe2 → BMe + Me", "what": "Loss of Me from dimethylboron as a radical, in the gas", "ligands": {"Me": "methyl"}, "about": "Each species is calculated as one uncharged molecule in vacuum, in its lowest form found, whatever its form in a real solid, liquid or vapour. Molecules are chosen to fill series, and some have never been made.", "series": ["Loss of Me from MMe2 as a radical, in the gas", "Loss of X from BX2 as a radical, in the gas", "Loss of Me from BMeₙ as a radical, in the gas"], "method": {"program": "The DFT code, in Gaussian basis sets, with all electrons and scalar relativity (X2C).", "structures": "Shapes, conformers and spins were searched with the learned potential OrbMol-v2. The lowest few of each spin were then relaxed in PBE0-D3(BJ), which also gave the harmonic vibrations. That used x2c-TZVPPall on C and H, and the energies' basis on other atoms.", "energies": "Single points on those structures, each with a search for lower electronic states, in x2c-TZVPPall (quadruple zeta from K on) with added diffuse functions, and with no counterpoise correction. Open shells are unrestricted, and so is a singlet where that lowers it. Each species has the spin that is lowest in ωB97M-V, which is the main method. ωB97M(2) is a double hybrid.", "CCSD(T)": "On restricted Hartree–Fock orbitals, in x2c-TZVPPall, plus MP2's change on going to x2c-QZVPPall with added diffuse functions. Hf to Hg instead have cc-pwCVTZ-PP and cc-pwCVQZ-PP, with core potentials. The valence is correlated, with any shells just under it, and the rest is frozen. It isn't extrapolated to a complete basis.", "thermal_terms": "An ideal gas at 1 bar, of rigid rotors with PBE0-D3(BJ)'s unscaled harmonic vibrations. The entropy of modes under about 100 cm⁻¹ is damped by Grimme's formula. Only one conformer counts, so entropies and free energies of floppy molecules are rough. All the methods share these terms, and the spin–orbit shift.", "charges_and_bond_orders": "Intrinsic charges and spin populations come from the DFT code's own form of intrinsic atomic orbitals, and bond orders are Wiberg–Mayer indices in similar orbitals.", "spin_orbit_coupling": "Only degenerate radicals' first-order lowering is counted, from their PBE0 orbitals, or for a free atom from the DFT code's built-in PBE atom."}, "check_against_measurements": "This reaction counts as unchecked, as the check had too few cases like it. On 36 measured main-group bond enthalpies (nearly all to H, halogens or alkyls, and none of them to Ga or In), ωB97M-V is off by a mean of 10 kJ/mol (3.1%), and passes the marks that were set beforehand.", "check_of_the_search": "Of 139 random reactions that were searched again, with 2.5 times the effort and other random starts, 0 of 263 species and 2 of 32 saddles came out over 4 kJ/mol lower. The largest fall in a barrier was 41 kJ/mol (13%). The reaction enthalpies moved by a mean of 0.1 kJ/mol (0.04%). That leaves out 1 whose repeat hadn't ended.", "products_less_reactants": {"enthalpy_at_298_K_kJ_per_mol": {"ωB97M-V": 307.4, "PBE0-D3(BJ)": 339.7, "r²SCAN-D4": 336.4, "ωB97M(2)": 316.4, "CCSD(T)": 298.0}, "agreement": "The 5 values agree on its sign. They span 42 kJ/mol, or 14% of ωB97M-V's.", "its_parts_kJ_per_mol": {"ωB97M-V electronic energy": 325.6, "spin–orbit shift": 0.0, "PBE0-D3(BJ) zero-point energy": -23.6, "heating to 298 K": 5.5}, "PBE0-D3(BJ)_entropy_at_298_K_J_per_mol_K": 127, "ωB97M-V_Gibbs_energy_at_1_bar_kJ_per_mol": {"298 K": 270, "500 K": 243, "700 K": 216}, "D3(BJ)_dispersion's_part_of_PBE0's_value_kJ_per_mol": 4.2}, "the_broken_bond_in_PBE0-D3(BJ)": {"ligand": "Me", "distances_Å": {"B–C": 1.544}, "bond_order": 1.09, "relaxed_force_constant_N_per_m": 382, "ligand's_intrinsic_charge_e": -0.12, "ligand's_Bader_charge_e": -0.69, "electronic_energy_to_part_the_unrelaxed_fragments_kJ_per_mol": 398, "their_relaxation_afterwards_kJ_per_mol": {"the rest": -2, "the ligand": -39}}, "ceilings_on_the_rate": {"method": "A rough ceiling, as no path was searched: the equilibrium constant, times the rate at which the two products would rejoin if every collision of hard spheres 5 Å across did so, and at most kT/h. A barrier to rejoining, a change of spin or the need to line up makes the real rate lower, perhaps by powers of ten. It's the forward rate alone, in the high-pressure limit, so a small molecule at a reactor's pressure can be far slower, and a surface far faster. The rates aren't checked against measurements, and an error of 10 kJ/mol changes one 8-fold at 300 °C. The methods share their entropies, whose error can be tenfold too, and isn't in the spread.", "200 °C": {"log10_of_the_rate_per_s": {"ωB97M-V": -17.1, "PBE0-D3(BJ)": -20.7, "r²SCAN-D4": -20.3, "ωB97M(2)": -18.1, "CCSD(T)": -16.1}, "spread_across_methods_in_powers_of_ten": 4.6, "in_ωB97M-V": {"set_by": "the products' parting", "ΔH_kJ_per_mol": 309, "log10_of_the_prefactor_of_exp(−ΔH/RT)_per_s": 16.9}}, "300 °C": {"log10_of_the_rate_per_s": {"ωB97M-V": -11.2, "PBE0-D3(BJ)": -14.1, "r²SCAN-D4": -13.8, "ωB97M(2)": -12.0, "CCSD(T)": -10.3}, "spread_across_methods_in_powers_of_ten": 3.8, "in_ωB97M-V": {"set_by": "the products' parting", "ΔH_kJ_per_mol": 309, "log10_of_the_prefactor_of_exp(−ΔH/RT)_per_s": 16.9}}, "400 °C": {"log10_of_the_rate_per_s": {"ωB97M-V": -7.0, "PBE0-D3(BJ)": -9.5, "r²SCAN-D4": -9.3, "ωB97M(2)": -7.7, "CCSD(T)": -6.3}, "spread_across_methods_in_powers_of_ten": 3.2, "in_ωB97M-V": {"set_by": "the products' parting", "ΔH_kJ_per_mol": 308, "log10_of_the_prefactor_of_exp(−ΔH/RT)_per_s": 16.9}}}, "species": [{"species": "BMe2", "name": "dimethylboron", "formula": "C2H6B", "spin": "doublet", "⟨S²⟩_in_ωB97M-V": 0.751, "starts_relaxed": {"by the learned potential": 16, "by DFT, until clearly higher": 1}, "in_PBE0-D3(BJ)": {"bonds_to_the_centre": [{"ligand": "Me", "count": 2, "distances_Å": {"B–C": 1.544}, "bond_order": 1.09, "relaxed_force_constant_N_per_m": 382, "ligand's_intrinsic_charge_e": -0.12}], "angles_degrees": {"C–B–C": [129]}, "centre's_charge_e": {"intrinsic": 0.25, "Bader": 1.37}, "centre's_intrinsic_spin_population": 0.91, "dipole_moment_D": 1.06, "highest_filled_level_eV": -4.94, "orbital_gap_eV": 4.09, "zero_point_energy_kJ_per_mol": 193.3, "entropy_at_298_K_J_per_mol_K": 291, "strongest_harmonic_infrared_bands_[cm⁻¹,km/mol]": [[1009, 20], [1174, 29], [1328, 125], [1450, 16], [3056, 39]], "atoms_Å": "B 0.000 0.000 0.000; C -0.591 -1.391 -0.316; H -1.678 -1.278 -0.183; H -0.285 -2.186 0.365; H -0.435 -1.714 -1.353; C 0.295 1.178 -0.953; H -0.325 1.179 -1.859; H 1.333 1.023 -1.287; H 0.269 2.165 -0.491"}}, {"species": "BMe", "name": "methylboron", "formula": "CH3B", "spin": "singlet", "spins_tried": ["singlet", "triplet"], "starts_relaxed": {"by the learned potential": 22, "by DFT, until clearly higher": 6}, "in_PBE0-D3(BJ)": {"bonds_to_the_centre": [{"ligand": "Me", "count": 1, "distances_Å": {"B–C": 1.53}, "bond_order": 1.16, "relaxed_force_constant_N_per_m": 381, "ligand's_intrinsic_charge_e": -0.12}], "centre's_charge_e": {"intrinsic": 0.11, "Bader": 0.74}, "dipole_moment_D": 2.92, "highest_filled_level_eV": -6.15, "orbital_gap_eV": 4.74, "zero_point_energy_kJ_per_mol": 91.4, "entropy_at_298_K_J_per_mol_K": 223, "strongest_harmonic_infrared_bands_[cm⁻¹,km/mol]": [[530, 35], [962, 35], [1289, 167], [1386, 48], [3006, 9]], "atoms_Å": "B 0.000 0.000 0.000; C -0.440 0.892 -1.163; H -1.422 1.332 -0.949; H -0.507 0.302 -2.085; H 0.287 1.701 -1.311"}}, {"species": "Me", "name": "methyl radical", "formula": "CH3", "smiles": "[CH3]", "spin": "doublet", "⟨S²⟩_in_ωB97M-V": 0.753}], "run_times": ["search over shapes, conformers and spins, with the learned potential OrbMol-v2, 3 runs (4 to 9 atoms): 14 to 27 s each on 4 vCPUs (AMD EPYC).", "PBE0-D3(BJ) relaxations and vibrations, in the DFT code, 3 runs (4 to 9 atoms): 14 to 55 s each on 4 vCPUs (AMD EPYC, Intel Xeon).", "single points in four functionals, with PBE0's charges and bond orders, in the DFT code, 3 runs (4 to 9 atoms): 15 to 56 s each on 4 vCPUs (AMD EPYC).", "CCSD(T) in a triple-zeta basis, and MP2 in a quadruple-zeta one, in the DFT code (9 atoms): 32 s on 8 vCPUs (AMD EPYC).", "CCSD(T) in a triple-zeta basis, and MP2 in a quadruple-zeta one, in the DFT code, 2 runs (4 to 5 atoms): 4 to 6 s each on 4 vCPUs (AMD EPYC).", "PBE0-D3(BJ) single points of the two unrelaxed fragments, in the DFT code (5 atoms): 7 s on 4 vCPUs (AMD EPYC)."]}